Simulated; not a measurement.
{"formula": "Cu3P4S3Br3", "space_group": "Pnma", "property": "point defect", "of": {"defect": "Se on Br's site", "site": ["Br", "8d", 0.1959, 0.0488, 0.836]}, "method": {"name": "HSE06 supercell at one k-point, with the atoms held where r²SCAN left them after a search in PBEsol, and corrected for its size", "program": "VASP 6.6.1, with our DFT code for the band gap and the permittivities, and pydefect 0.10.1 for the correction"}, "notes": ["Only the nearest neighbours are listed, so longer bonds may be left out.", "The remaining notes are on the crystal's structure and ground state.", "r²SCAN binds monovalent Cu in halides too weakly against divalent Cu and the metal, by 0.3 to 0.5 eV for each Cu atom in our tests against measurement. So it makes the real CuCl, CuBr and CuI unstable, and halides with less Cu too stable.", "r²SCAN puts Cu's and Ag's filled d levels too high, so such a compound's gap is typically 0.6 to 1.1 eV too narrow, and can close."], "caution": "Some of these results are doubtful; see the notes after them.", "values": {"host_band_gap_eV": 2.71, "stable_charges": [0, -1], "transition_levels": [{"charges": "0/-1", "above_valence_band_eV": 1.22, "below_conduction_band_eV": 1.49}]}, "structure": {"cell": {"a": 18.899, "b": 9.852, "c": 6.611}, "sites": [["Cu", "4c", 0.1335, 0.25, -0.0224], ["Cu", "8d", 0.1843, 0.0172, 0.4688], ["P", "4c", 0.0232, 0.25, 0.8982], ["P", "4c", 0.3508, 0.25, 0.5622], ["P", "8d", 0.1147, 0.6345, 0.3373], ["S", "4c", 0.4415, 0.25, 0.3818], ["S", "8d", 0.0086, 0.5856, 0.2837], ["Br", "4c", 0.1566, 0.25, 0.3414], ["Br", "8d", 0.1959, 0.0488, 0.836]], "relaxed_in": "r²SCAN", "starting_structure": "a calculated one from the Materials Project"}, "ground_state": {"method": "r²SCAN", "program": "our DFT code", "energy_above_hull_meV_per_atom": 14, "magnetic_order": "none"}, "notes_on_the_results": {"notes": ["Charges from +1 to −1 were calculated, in a supercell of 104 atoms whose images lie 11.9 Å apart. There, at one mean-value k-point, away from Γ, VASP relaxed ten defect structures with PBEsol, and then, with r²SCAN, the best at each charge that the defect held. A relaxation stops, often at its first step in the second functional, once it is predicted to gain under 4 meV more in the first or 8 meV in the second, and that gain is counted. One that runs out of steps may have up to 50 meV left. The size correction (after Kumagai and Oba) uses a static permittivity of 5.8 to 7.4 by axis. Of two sites it is on the one that is lowest at a charge of −1, by 0.15 eV in PBEsol. Its other charges were started only there, and on another site its levels may differ.", "VASP then ran HSE06 on three of the defect's structures and on the perfect cell, with the atoms held. Those are the states that were stable in r²SCAN or might become so, and the hybrid hasn't tested any other charge. The valence-band top is the perfect cell's highest level, moved by r²SCAN's step from its k-point to the true top, and the gap of 2.7 eV is HSE06's by our DFT code.", "As the Fermi level rises through the gap, the defect's charge goes from 0 to −1. (0/−1) lies 1.22 eV above the valence-band top and 1.49 eV below the conduction-band bottom. No positive state was found to be stable in the gap (though the crossing (+1/0) lies only 0.23 eV inside the valence band).", "Counting from the valence-band top, the study from r²SCAN's energies, in the same gap, has (+1/0) at 0.37 eV; (0/−1) at 1.31 eV. Not all of that study's levels are settled.", "At a charge of −1, it has 3 Cu at 2.34 Å, where Br had 3 Cu at 2.46 to 2.51 Å, and lies 0.3 Å off the site. At a charge of 0, with one unpaired electron and 50% of the atoms' spin on one Se, it has 3 Cu at 2.30 Å, where Br had 3 Cu at 2.46 to 2.51 Å.", "HSE06 often makes so wide a gap too narrow, by a few tenths of an eV or, in the widest, by over 2 eV, so levels may lie further from one edge or both than is given, and one just inside the true gap may be missed."], "on_the_method": {"known_error": "Only two deep acceptors' levels were checked, which were 0.06 and 0.13 eV deeper than measured."}}, "run_times": {"this_property": ["Our DFT code, r²SCAN single point (52 atoms, 8 k-points): 27 s on 4 vCPUs (AMD EPYC).", "Our DFT code, HSE06 single point with band energies (52 atoms, 4 k-points, bands at 1 k-point): 3.5 min on 32 vCPUs (AMD EPYC).", "Our DFT code, r²SCAN single point with band energies (52 atoms, 30 k-points, bands at 4 k-points): 26 s on 16 vCPUs (AMD EPYC).", "Our DFT code, r²SCAN DFPT Γ-point phonons, permittivity and Born charges with their ground state (52 atoms, 12 k-points, further k-points of its own for the field's response): 5.8 min on 16 vCPUs (AMD EPYC).", "pydefect, finite-size charge corrections, 11 runs: 2 to 3 s each on 4 vCPUs, summing to 25 s.", "Its runs, timed or not, include those on the perfect crystal, and the semilocal search for the defect's structures."]}}